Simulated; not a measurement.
{"property": "capture of carriers at a defect's level", "host": "β-Si₃N₄", "formula": "Si3N4", "space_group": "P6_3/m", "defect": "a vacancy of Si next to an interstitial H", "symbol": "v_Si–H_i", "level": "(0/-1)", "series": ["Capture at the levels of v_Si–H_i in β-Si₃N₄", "Capture at the (0/-1) level of v_Si in β-Si₃N₄, alone and with a neighbouring defect", "Capture at the (0/-1) level of H_i in β-Si₃N₄, alone and with a neighbouring defect"], "method": "Every value is calculated by DFT, and not measured, in our plane-wave PAW DFT code. Each is under its method's name: the screened hybrid HSE06; DD-r²SCAN, which is r²SCAN with a share of 1/ε∞ = 0.248 of unscreened exact exchange; the middle-range hybrid HISS; or plain r²SCAN, whose gap is too narrow. The cell has 168 sites, on r²SCAN's lattice, with one mean-value k-point and smooth cutoffs centred on 480 eV (HSE06 and HISS) and 510 eV (DD-r²SCAN and r²SCAN). Each charge's start came from a search of many sites, shapes and spins in r²SCAN and HSE06, on an earlier build, or from further HSE06 relaxations that bettered it. HSE06 relaxed those starts. To find two states that a downhill path joins, one charge's structure is then given the other charge and relaxed. Each method relaxed both states at those spins, and followed each along the line through the minima, with closed shells kept unpolarised. Lower electronic states were searched for at both minima's structures, and not at the other points. The points take a looser SCF tolerance than the default, which moved a test's energy by under 0.2 meV. Where the carrier leaves its orbital on the defect, the difference of the two curves is extended as a straight line. Levels have Kumagai and Oba's correction (Phys. Rev. B 89, 195205), and count from that method's own band edges. The ions beyond the cell are added, as a second vibration that a point charge displaces, to the relaxation energies, Huang–Rhys factors, light, barriers and cross-sections. Cross-sections follow Alkauskas, Yan and Van de Walle (Phys. Rev. B 90, 075202), on each method's anharmonic curves. All take HSE06's electron–phonon coupling with the bands within 26 meV of the edge, uncorrected for the cell's charge, and a point charge's Sommerfeld factor at HSE06's harmonic mean mass. That analysis is by our own code. There is no spin–orbit coupling, dispersion term, vibrational entropy or narrowing of the gap by vibrations.", "lab_check": {"result": "This kind missed most of the marks that were set before it was compared with measurements. Only its levels passed. The figures are HSE06's, mostly for Si, Ge and GaN, and no gate oxide or silicon nitride was checked.", "levels": "Passed in HSE06 and DD-r²SCAN, and missed in the other two. 55 of 57 were found, and missed by 0.13 eV on average (10% of the gap), and by up to 0.67. DD-r²SCAN's missed by 0.13, HISS's by 0.18 and r²SCAN's by 0.28. Differences within a host missed by 0.14 eV, which is 90% of their mean size, though those over 0.2 eV had the right sign in 93% of pairs. The only three in oxides (Ga₂O₃ and ZnO) were all about 0.4 eV too shallow (34 to 71% of their depth). HSE06's gaps of GaN and AlN are 8% too narrow, and the other hybrids' 5 to 16% too wide. Oxides' gaps may be further off.", "relaxation_energies": "Missed. 20 were too large by 0.17 eV on average (53% of the measured mean), as an offset and not a factor, and the other hybrids' were larger still. In GaN about 0.07 eV of that comes from how the measured ones are defined. Changes within a host were good to 28%, and those over 0.1 eV had the right sign in 96% of pairs. Ten phonon energies were 37% too low, largely as they leave out the ions beyond the cell.", "light": "Missed. All 16 energies were too low, by 0.45 eV on average (17%; DD-r²SCAN's missed by 12% and HISS's by 11%) and by up to 1.3 in ZnO, though changes over 0.2 eV within a host all had the right sign. Ten widths in GaN were within 11% on average, but their order was unreliable.", "cross_sections": "Missed badly. 30 of 44 got a value. The 16 that release under three times their relaxation energy were off by a median factor of 10, and by up to 10⁵. The other 14 were off by a median factor of about 6,000, and by up to 10¹⁰ or more, nearly all too low, as were all 7 at attractive centres.", "barriers": "Missed. The cross-sections' own had a value for only 11, which missed by 0.02 eV on average, or as much as their size. Of the 16 classical barriers on the curves, 8 were under 0.1 eV, and the rest were 0.12 to 2.3 eV. So a high barrier or a small cross-section here doesn't show that the real capture is slow."}, "known_error": "A random sample, of 69 levels of 25 defects, was repeated in HSE06 in a cell about twice as large, at one k-point. In gaps over 2 eV the levels moved by 0.3% of the gap on average, the relaxation energies by 1.5% of their mean and the barriers by 5% of theirs. In narrower gaps those were 1.3%, 7% and 27%, the last mostly in a few cases. Cross-sections typically moved under twofold, but at worst by over 10⁵ (in Ge). By the later, fuller set of those repeats, about one in nine distances between the minima, and one in seven Huang–Rhys factors, moved by 10% or more. Searching 26 crossings in all coordinates changed their barriers by about 20% of their mean, and lowered 5 by over 0.1 eV. In a small cell, VASP's HSE06 repeated 172 sums of the two relaxation energies to 0.3% of their mean in the wider gaps, and to 0.5% in the narrower. In one more it ended in another electronic state, and was 55% higher. A barrier that rests on an extended curve is rough. Searching 61 defects again, with three times the random moves, found a lower state at 7 of their 183 stable charges (4%).", "definitions": "Q is the mass-weighted distance along the straight line from the higher charge's minimum (x = 0) to the lower's (x = 1). A charge's relaxation energy is its energy at the other's structure above its own minimum. Its phonon energy is from the cell's curvature along Q about that minimum, and its Huang–Rhys factor counts the phonons in its relaxation. A barrier on the curves is the least classical energy at which the two states meet, with the carrier at its band's edge. Tunnelling or a crossing off the line can make a real activation energy far lower, and a repulsive centre's field adds to it. Marcus's is (released − λ)²/4λ, for the mean relaxation energy λ, where the two are within twofold. A capture is inverted if it releases more than the final charge's relaxation energy. Light's energies are vertical ones, between the level and that band's edge. They're given where they lie in the gap and both charges keep the carrier on the defect, and don't show that it glows. A width is at half height, for a Gaussian. It takes one vibration along the line for all those in the cell, and so is narrower than they would give wherever soft and stiff ones both take part. A cross-section is for direct capture by many phonons alone, into one final structure, and is the coefficient over √(3kT/m), with the density-of-states mass. It leaves out capture through excited or hydrogen-like states, other vibrations, Auger capture and light, so a real one can be far larger. The carrier is taken to be in its band, though many oxides trap holes by themselves. A host's atom between the sites, with an empty site beside it, has sometimes just swung aside by about 1 Å, with its bonds whole. A small v is a vacancy.", "band_gap_eV": {"HSE06": 5.77, "DD-r²SCAN": 6.95, "HISS": 6.62, "r²SCAN": 4.99}, "level_above_valence_band_eV": {"HSE06": 1.1, "DD-r²SCAN": 1.72, "HISS": 1.64, "r²SCAN": 0.55}, "distance_between_the_minima_u½Å": {"HSE06": 1.03, "DD-r²SCAN": 1.03, "HISS": 1.03, "r²SCAN": 0.92}, "longest_move_of_an_atom_Å": {"HSE06": 0.11, "DD-r²SCAN": 0.11, "HISS": 0.11, "r²SCAN": 0.09}, "part_of_each_relaxation_energy_from_ions_beyond_the_cell_eV": 0.21, "states": [{"charge": 0, "net_spin_μB": 1, "structure_in_HSE06": "One N lies between the sites, with 1 N at 1.50 Å and 2 Si at 1.72 to 1.77 Å. One H lies between the sites, with 1 N at 1.02 Å. A 4-fold site of Si is empty, 2.75 Å from the N and 0.86 Å from the H. A 3-fold site of N is empty, 1.05 Å from the N and 2.30 Å from the H. The two empty sites are 1.73 Å apart. Those two atoms are 3.32 Å apart. Of the host's other atoms, these have drawn together: Si–N from 3.11 to 1.80 Å. Of the host's other atoms, these have drawn apart: Si–N from 1.73 to 2.58 Å.", "relaxation_is_a_rough_one_from_an_extended_curve_in": "HSE06 and r²SCAN", "relaxation_energy_eV": {"HSE06": 0.8, "DD-r²SCAN": 0.9, "HISS": 0.95, "r²SCAN": 0.56}, "phonon_energy_meV": {"HSE06": 69, "DD-r²SCAN": 73, "HISS": 75, "r²SCAN": 60}, "Huang_Rhys_factor": {"HSE06": 10.0, "DD-r²SCAN": 11.0, "HISS": 12.0, "r²SCAN": 7.4}}, {"charge": -1, "net_spin_μB": 0, "structure_in_HSE06": "One N lies between the sites, with 1 N at 1.50 Å and 2 Si at 1.72 to 1.77 Å. One H lies between the sites, with 1 N at 1.02 Å. A 4-fold site of Si is empty, 2.75 Å from the N and 0.85 Å from the H. A 3-fold site of N is empty, 1.05 Å from the N and 2.28 Å from the H. The two empty sites are 1.73 Å apart. Those two atoms are 3.30 Å apart. Of the host's other atoms, these have drawn together: Si–N from 3.11 to 1.80 Å. Of the host's other atoms, these have drawn apart: Si–N from 1.73 to 2.58 Å.", "relaxation_energy_eV": {"HSE06": 0.91, "DD-r²SCAN": 0.97, "HISS": 1.01, "r²SCAN": 0.76}, "phonon_energy_meV": {"HSE06": 77, "DD-r²SCAN": 80, "HISS": 82, "r²SCAN": 76}, "Huang_Rhys_factor": {"HSE06": 11.0, "DD-r²SCAN": 11.0, "HISS": 11.0, "r²SCAN": 8.9}}], "electron_capture": {"reaction": "v_Si–H_i(0) + e⁻ → v_Si–H_i(-1)", "centre": "neutral", "energy_released_eV": {"HSE06": 4.67, "DD-r²SCAN": 5.24, "HISS": 4.99, "r²SCAN": 4.44}, "barrier_on_the_curves_eV": {"HSE06": "over 2.5", "DD-r²SCAN": "over 2.5", "HISS": "over 2.5", "r²SCAN": "over 2.5"}, "Marcus's_barrier_eV": {"HSE06": "over 2.5", "DD-r²SCAN": "over 2.5", "HISS": "over 2.5", "r²SCAN": "over 2.5"}, "emitted_light_eV": {"HSE06": 3.76, "DD-r²SCAN": 4.27, "HISS": 3.98, "r²SCAN": 3.68}, "its_width_at_0_K_eV": {"HSE06": 0.67, "DD-r²SCAN": 0.69, "HISS": 0.7, "r²SCAN": 0.64}, "absorbed_light_that_frees_the_carrier_eV": {"DD-r²SCAN": 6.13, "HISS": 5.94}, "doubts_on_the_cross_section": "In HSE06 the capture releases over three times its relaxation energy, where one vibration gives far too little, and other routes usually take over.", "direct_multiphonon_cross_section_at_300_K_cm²": {"HSE06": "under 1e-24", "DD-r²SCAN": "under 1e-24", "HISS": "under 1e-24", "r²SCAN": "under 1e-24"}, "in_HSE06": {"coupling_eV_per_u½Å": 0.011, "coupling_taken_at": "v_Si–H_i(0)", "Sommerfeld_factor_at_300_K": 1.0}}, "hole_capture": {"reaction": "v_Si–H_i(-1) + h⁺ → v_Si–H_i(0)", "centre": "attractive", "energy_released_eV": {"HSE06": 1.1, "DD-r²SCAN": 1.72, "HISS": 1.64, "r²SCAN": 0.55}, "barrier_rests_on_an_extended_curve_in": "HSE06, DD-r²SCAN, HISS and r²SCAN", "barrier_on_the_curves_eV": {"HSE06": 0.03, "r²SCAN": 0.0}, "Marcus's_barrier_eV": {"HSE06": 0.02, "DD-r²SCAN": 0.16, "HISS": 0.11, "r²SCAN": 0.0}, "emitted_light_eV": {"DD-r²SCAN": 0.82, "HISS": 0.68}, "its_width_at_0_K_eV": {"DD-r²SCAN": 0.63}, "absorbed_light_that_frees_the_carrier_eV": {"HSE06": 2.01, "DD-r²SCAN": 2.68, "HISS": 2.64, "r²SCAN": 1.31}, "doubts_on_the_cross_section": "A value over 4.2e-14 cm² passes what s-wave scattering allows at 300 K, so it only shows that the capture is very fast.", "direct_multiphonon_cross_section_at_300_K_cm²": {"HSE06": 2.6e-13, "DD-r²SCAN": 1.8e-14, "HISS": 5.3e-14, "r²SCAN": 3.9e-13}, "its_range_among_the_hybrids_in_decades": 1.2, "in_HSE06": {"coupling_eV_per_u½Å": 0.093, "coupling_taken_at": "v_Si–H_i(0)", "Sommerfeld_factor_at_300_K": 21.0, "coefficient_at_300_K_cm³_per_s": 3e-06, "cross_section_cm²": {"150 K": 5.1e-13, "450 K": 1.8e-13}, "its_activation_energy_near_300_K_eV": -0.02}}, "agreement_between_methods": {"the_level_lies": {"in the gap's lower half": "HSE06, DD-r²SCAN, HISS and r²SCAN"}, "the_lower_barrier_on_the_curves_is": {"the hole's": "HSE06, DD-r²SCAN, HISS and r²SCAN"}, "the_electron's_capture_is": {"inverted": "HSE06, DD-r²SCAN, HISS and r²SCAN"}, "the_hole's_capture_is": {"inverted": "HSE06, DD-r²SCAN and HISS", "not inverted": "r²SCAN"}, "range_of_λ_among_the_hybrids_as_percent_of_its_mean": 14}, "atoms_in_HSE06": {"orbital_that_takes_the_carrier": "By Löwdin's projections at x = 0.5 and one k-point, which can make like atoms differ, it has 69% on N5 (mostly p), and 4% on the half of the atoms that is furthest from the defect.", "bonds_and_near_distances_that_change_most_Å_from_0_to_-1": ["N5–Si4 1.730 → 1.638", "N5–Si3 1.716 → 1.634", "N5–N2 3.089 → 3.045", "Si3–N9 1.739 → 1.775", "Si4–N8 1.720 → 1.755", "Si3–N6 1.726 → 1.759", "N1–N5 3.845 → 3.812", "Si3–N7 1.735 → 1.766"], "columns": "atom | place at x = 0, in Å from the defect's middle | move to x = 1, in Å | moments at x = 0 and 1, in μB | Bader charges likewise", "nearest_atoms": ["N1 | 1.20 -1.29 0.17 | 0.00 0.00 -0.01 | 0.00 0.00 | -1.56 -1.55", "H1 | -0.96 1.15 -0.48 | 0.06 0.04 0.04 | 0.00 0.00 | 0.45 0.47", "N2 | -0.89 1.61 -1.39 | 0.01 0.00 0.01 | 0.00 0.00 | -2.06 -2.07", "N3 | 1.99 -2.56 0.16 | 0.00 0.00 0.00 | 0.00 0.00 | -1.60 -1.60", "Si1 | -0.46 -1.76 0.16 | 0.00 0.00 0.01 | 0.00 0.00 | 3.16 3.16", "Si2 | 2.28 0.11 0.16 | -0.01 0.01 0.00 | 0.00 0.00 | 3.17 3.17", "N4 | -1.97 -0.77 0.15 | -0.01 -0.02 0.00 | 0.00 0.00 | -2.35 -2.35", "N5 | -0.82 1.60 1.70 | 0.03 -0.01 -0.03 | 0.70 0.00 | -1.68 -2.31", "N6 | 0.58 -0.43 2.99 | -0.01 -0.01 0.02 | 0.02 0.00 | -2.38 -2.39", "Si3 | -0.80 0.60 3.10 | -0.01 0.05 -0.09 | 0.05 0.00 | 3.19 3.18", "Si4 | -1.01 3.32 1.63 | -0.01 -0.11 0.00 | 0.05 0.00 | 3.18 3.18", "N7 | -2.20 -0.42 3.07 | 0.01 -0.03 0.01 | 0.03 0.00 | -2.38 -2.39", "N8 | 0.59 3.94 1.60 | -0.02 0.01 0.00 | 0.01 0.00 | -2.39 -2.39", "N9 | -0.84 1.54 4.56 | -0.01 0.00 -0.02 | 0.00 0.00 | -2.40 -2.40"]}, "curves_in_HSE06": {"columns": "x | Q in u½Å | the cell's energy in eV above its own minimum, of v_Si–H_i(0) | of v_Si–H_i(-1). Brackets mark a point that the curve leaves out, as one charge's electrons are changing their state there or before it, and a dash one that wasn't obtained.", "points": ["-2.17 | -2.24 | 2.584 | 6.038", "-1.57 | -1.61 | 1.387 | 4.140", "-1.01 | -1.04 | 0.591 | 2.645", "-0.48 | -0.50 | 0.138 | 1.496", "0.00 | 0.00 | 0.000 | 0.705", "0.25 | 0.26 | 0.038 | 0.403", "0.50 | 0.52 | 0.150 | 0.182", "0.75 | 0.77 | 0.332 | 0.046", "1.00 | 1.03 | (0.566) | 0.000", "1.44 | 1.48 | (0.987) | 0.148", "1.87 | 1.93 | – | 0.611", "2.31 | 2.38 | – | 1.411", "2.75 | 2.84 | – | 2.613"]}, "host_crystal": {"primitive_cell_Å": ["0.0000 0.0000 -2.9061", "3.8027 -6.5865 0.0000", "-7.6055 0.0000 0.0000"], "supercell_matrix": [[0, 2, 1], [0, 1, -1], [-4, -1, 0]], "nearest_image_Å": 13.2, "means_over_directions_in_r²SCAN": {"optical_permittivity": 4.02, "static_permittivity": 7.75, "mean_longitudinal_optical_phonon_meV": 130}, "masses_of_one_band_and_valley_in_HSE06": {"electron": {"density_of_states": 0.71, "harmonic_mean": 0.47}, "hole": {"density_of_states": 1.0, "harmonic_mean": 0.96}}}, "run_times": ["HSE06 relaxation and search for lower electronic states in our DFT code, 3 runs (168 atoms): 16 to 21 s each on one H100.", "HSE06 in our DFT code: both charges' relaxations, the points of both curves, and the searches for lower electronic states (168 atoms): 119 s on one H100.", "HSE06 relaxation of the perfect supercell, and band edges in the primitive cell, in our DFT code (168 atoms): 27 s on one H200.", "HSE06 electron–phonon couplings with the band edges in our DFT code (168 atoms): 108 s on one H100.", "DD-r²SCAN in our DFT code: both charges' relaxations, the points of both curves, and the searches for lower electronic states (168 atoms): 155 s on one H100.", "DD-r²SCAN relaxation of the perfect supercell, and band edges in the primitive cell, in our DFT code (168 atoms): 17 s on one H200.", "HISS in our DFT code: both charges' relaxations, the points of both curves, and the searches for lower electronic states (168 atoms): 168 s on one H100.", "HISS relaxation of the perfect supercell, and band edges in the primitive cell, in our DFT code (168 atoms): 37 s on one H200.", "r²SCAN in our DFT code: both charges' relaxations, the points of both curves, and the searches for lower electronic states (168 atoms): 509 s on 32 vCPUs (AMD EPYC 9755).", "r²SCAN relaxation of the perfect supercell, and band edges in the primitive cell, in our DFT code (168 atoms): 12 s on 32 vCPUs (AMD EPYC)."]}